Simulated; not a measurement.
{"material": "amorphous Si₇₃Al₂₇ oxide", "family": "silicate glasses and oxynitrides", "design": {"base": "Si", "second": "Al", "second_percent": 27, "third": null, "third_percent": 0, "fourth": null, "fourth_percent": 0, "nitrogen": 0}, "nominal_atomic_percent": {"Al": 9.42, "O": 65.1, "Si": 25.48}, "method": "One cell of this glass, which learned potentials quenched from the melt and DFT then relaxed. One cell's values scatter about the glass's. Springs kept the hot anions from pairing. So fast a quench leaves more disorder than a real glass has, and the composition may really crystallise or unmix. VASP then calculated the cells in r²SCAN+rVV10 at one k-point, without spin. A cell counts as relaxed if no force is over 0.15 eV/Å. A learned potential proposes how the ions follow a strain or a field, and directions in which it slides are pinned. That can leave one cell's modulus a fifth too high. The moduli are Voigt's averages, an upper bound. Neighbours are counted within 1.32 times the cation's usual distance to its three nearest anions, and their means are over the cations. The mean bond length averages each kind of bond's median. The formation energy is from the elements' crystals and molecules, whose runs had their own cutoff and k-meshes, with no correction. The electrons' responses are plain r²SCAN's. The spectrum is of independent electrons on a finer mesh, with the empty bands raised by HSE06's shift. Tauc's line is fitted where α is 30,000 to 200,000 per cm, and no gap is given where it ends well below the cells' lowest transitions. The index is at 633 nm, from ε∞ in a finite field, with that spectrum's dispersion.", "check_against_measurements": {"summary": "Against measurements on dense films and bulk glasses of oxides and oxynitrides, this method's mean error, and its root-mean-square error in a change, were: density 1% low and 5% (45 cases); Young's modulus 18% low and 21% (29 cases); index 1% high and 3% (34 cases); dielectric constant κ 3% low and 37% (76 cases); Tauc gap 13% low and 23% (31 cases, and 1 with no value). Over amorphous materials of all sorts, they were 1% high and 2% for 50 bond lengths, and 1% high and 13% for 53 coordination numbers. No formation energy or thermal conductivity was compared.", "properties": {"density": {"bar": "met", "least_change_taken_as_resolved": "12%"}, "Young's modulus": {"bar": "missed, with an error in a change of 21% (23% among films), against a bar of 11% and 64% for predicting no change", "least_change_taken_as_resolved": "26%"}, "refractive index": {"bar": "missed, with an error in a change of 4.1% among films, against a bar of 3.5% and 19% for predicting no change", "least_change_taken_as_resolved": "7%"}, "dielectric constant κ": {"bar": "missed, with an error in a change of 37% (45% among films), against a bar of 15% and 90% for predicting no change", "least_change_taken_as_resolved": "45%"}, "Tauc gap": {"bar": "missed, with an error in a change of 23%, against a bar of 9% and 39% for predicting no change", "least_change_taken_as_resolved": "26%"}, "mean bond length": {"bar": "missed, with an error in a change of 2.7% among films, against a bar of 2% and 22% for predicting no change", "least_change_taken_as_resolved": "4%"}, "mean coordination number": {"bar": "missed, with an error in a change of 13% (15% among films), against a bar of 10% and 69% for predicting no change", "least_change_taken_as_resolved": "17%"}}}, "atoms_in_the_cell": {"Al": 8, "O": 64, "Si": 26}, "density_g_per_cm3": 2.371, "youngs_modulus_gpa": 77.917, "mean_coordination": 4.0, "mean_bond_length_angstrom": 1.65, "formation_energy_ev_per_atom": -2.972, "static_dielectric_constant": 4.364, "refractive_index": 1.504, "tauc_gap_ev": 6.707, "bulk_modulus_gpa": 49.719, "shear_modulus_gpa": 31.448, "electronic_dielectric_constant": 2.236, "hse06_gap_between_levels_at_gamma_ev": 6.172, "failures": [], "structure_from_the_learned_potential": {"cubic_cell_side_angstrom": 11.143, "positions_angstrom": {"Al": [[1.675, 5.223, 7.645], [5.232, 9.452, 9.527], [11.004, 10.042, 8.431], [8.712, 6.302, 2.479], [8.551, 8.013, 5.119], [10.743, 7.748, 3.534], [1.083, 1.306, 8.742], [3.835, 10.011, 5.626]], "O": [[2.4, 2.382, 1.637], [10.456, 1.193, 0.601], [10.129, 9.145, 4.501], [9.421, 6.718, 4.164], [11.141, 4.942, 7.618], [2.247, 3.593, 3.996], [9.827, 7.745, 1.971], [0.902, 7.198, 0.617], [2.707, 6.796, 8.081], [2.765, 1.044, 8.652], [3.741, 9.234, 8.642], [4.758, 9.552, 4.299], [8.78, 2.021, 2.726], [8.544, 0.069, 4.489], [5.007, 6.975, 4.057], [7.219, 8.499, 4.192], [11.014, 0.571, 5.087], [2.228, 5.677, 5.993], [4.735, 2.677, 9.145], [6.262, 4.365, 0.289], [5.169, 2.598, 1.901], [7.911, 2.536, 5.191], [3.839, 1.011, 10.991], [1.694, 5.032, 1.919], [10.728, 9.528, 0.364], [0.416, 11.124, 9.781], [3.293, 7.35, 1.497], [2.616, 4.243, 8.714], [10.524, 0.083, 2.737], [0.537, 0.245, 7.405], [1.059, 8.83, 8.143], [4.116, 1.839, 4.342], [5.454, 6.867, 0.048], [5.098, 5.234, 9.225], [6.796, 1.704, 7.404], [1.212, 7.308, 3.208], [3.737, 4.037, 11.14], [6.627, 4.174, 6.877], [4.569, 9.27, 11.099], [4.767, 0.022, 6.527], [8.336, 8.025, 6.81], [9.754, 4.547, 9.796], [1.95, 1.974, 5.99], [0.089, 2.868, 2.563], [6.769, 8.794, 9.018], [9.793, 7.214, 10.476], [7.091, 5.943, 2.81], [7.215, 10.365, 7.114], [7.616, 5.975, 9.934], [3.997, 3.586, 6.196], [3.975, 0.347, 2.299], [9.09, 5.387, 1.054], [1.665, 11.096, 0.959], [5.708, 4.5, 4.507], [4.629, 5.085, 2.247], [9.011, 3.28, 7.53], [2.205, 10.536, 5.456], [4.852, 6.052, 6.523], [3.238, 8.319, 6.341], [0.073, 2.637, 8.852], [5.683, 8.47, 2.086], [5.382, 0.138, 9.006], [6.412, 1.024, 3.484], [9.349, 9.687, 8.518]], "Si": [[2.952, 0.912, 1.179], [7.647, 2.917, 6.761], [7.876, 1.465, 3.978], [4.936, 1.447, 3.016], [6.062, 0.284, 7.402], [1.855, 6.682, 1.844], [5.643, 5.647, 3.375], [6.133, 5.645, 10.415], [7.938, 9.135, 7.929], [9.066, 5.733, 10.625], [1.606, 3.511, 2.507], [3.075, 2.778, 5.127], [1.222, 0.524, 5.942], [10.061, 10.772, 4.221], [3.983, 4.081, 9.514], [5.699, 8.436, 3.696], [0.21, 11.009, 0.253], [4.132, 1.22, 9.433], [3.382, 6.66, 6.462], [10.27, 3.852, 8.428], [4.687, 8.0, 0.911], [4.925, 3.976, 1.112], [5.303, 4.552, 6.062], [2.575, 8.442, 7.982], [10.252, 1.628, 2.162], [10.613, 7.924, 0.515]]}}, "structure_relaxed_by_dft": {"cubic_cell_side_angstrom": 11.132, "positions_angstrom": {"Al": [[1.674, 5.221, 7.628], [5.239, 9.444, 9.533], [10.993, 10.039, 8.422], [8.701, 6.296, 2.483], [8.553, 7.993, 5.116], [10.734, 7.735, 3.537], [1.088, 1.304, 8.719], [3.83, 10.012, 5.617]], "O": [[2.395, 2.375, 1.636], [10.441, 1.193, 0.6], [10.113, 9.128, 4.507], [9.412, 6.701, 4.154], [11.128, 4.957, 7.603], [2.249, 3.597, 3.99], [9.824, 7.736, 1.97], [0.909, 7.201, 0.61], [2.698, 6.788, 8.072], [2.767, 1.035, 8.637], [3.76, 9.212, 8.64], [4.774, 9.557, 4.304], [8.761, 2.004, 2.721], [8.53, 0.067, 4.5], [4.997, 6.976, 4.052], [7.226, 8.483, 4.187], [10.998, 0.578, 5.074], [2.229, 5.679, 5.975], [4.736, 2.672, 9.129], [6.249, 4.366, 0.29], [5.156, 2.59, 1.905], [7.905, 2.543, 5.184], [3.836, 1.013, 10.979], [1.684, 5.026, 1.907], [10.707, 9.523, 0.353], [0.412, 11.126, 9.763], [3.298, 7.338, 1.498], [2.615, 4.239, 8.694], [10.507, 0.07, 2.733], [0.541, 0.236, 7.39], [1.064, 8.829, 8.149], [4.1, 1.831, 4.346], [5.451, 6.874, 0.041], [5.091, 5.233, 9.214], [6.804, 1.689, 7.394], [1.215, 7.306, 3.203], [3.727, 4.023, 11.124], [6.621, 4.166, 6.88], [4.555, 9.282, 11.099], [4.751, 0.036, 6.525], [8.321, 7.995, 6.807], [9.757, 4.543, 9.786], [1.939, 1.981, 5.991], [0.087, 2.856, 2.572], [6.771, 8.774, 9.032], [9.788, 7.207, 10.456], [7.078, 5.939, 2.798], [7.191, 10.326, 7.106], [7.613, 5.968, 9.921], [3.991, 3.588, 6.202], [3.966, 0.335, 2.302], [9.083, 5.39, 1.056], [1.661, 11.075, 0.954], [5.696, 4.5, 4.509], [4.609, 5.077, 2.248], [9.004, 3.281, 7.527], [2.202, 10.533, 5.431], [4.853, 6.058, 6.526], [3.24, 8.323, 6.341], [0.089, 2.64, 8.819], [5.684, 8.467, 2.085], [5.381, 0.134, 9.0], [6.398, 1.021, 3.497], [9.34, 9.679, 8.502]], "Si": [[2.947, 0.905, 1.179], [7.644, 2.913, 6.758], [7.863, 1.461, 3.982], [4.924, 1.439, 3.022], [6.055, 0.276, 7.394], [1.858, 6.674, 1.84], [5.631, 5.641, 3.37], [6.128, 5.646, 10.402], [7.929, 9.108, 7.928], [9.064, 5.725, 10.612], [1.601, 3.507, 2.504], [3.069, 2.783, 5.128], [1.218, 0.53, 5.927], [10.043, 10.757, 4.221], [3.978, 4.075, 9.498], [5.703, 8.434, 3.694], [0.206, 11.001, 0.243], [4.133, 1.214, 9.421], [3.381, 6.663, 6.452], [10.266, 3.857, 8.412], [4.682, 8.002, 0.912], [4.913, 3.966, 1.113], [5.299, 4.552, 6.066], [2.579, 8.437, 7.986], [10.237, 1.621, 2.163], [10.602, 7.919, 0.51]]}}, "run_times": ["melt and quench on the learned potential PET-MAD-S 1.6 (with VASP's single points, to correct its pressure) (103 atoms): 8,175 s on 4 vCPUs (AMD EPYC).", "r²SCAN+rVV10 relaxation in VASP, 6 runs (98 to 103 atoms): 189 to 443 s each on 16 vCPUs (AMD EPYC, Intel Xeon).", "r²SCAN response to a field in VASP, 4 runs (98 to 103 atoms): 607 to 1,367 s each on 16 vCPUs (AMD EPYC, Intel Xeon).", "r²SCAN+rVV10 force constants in VASP, 4 runs (98 to 103 atoms): 367 to 532 s each on 16 vCPUs (AMD EPYC, Intel Xeon).", "r²SCAN+rVV10 elastic constants in VASP, 6 runs (98 to 103 atoms): 627 to 1,026 s each on 16 vCPUs (AMD EPYC, Intel Xeon).", "HSE06 levels in VASP, 4 runs (98 to 103 atoms): 103 to 139 s each on 16 vCPUs (AMD EPYC, Intel Xeon).", "r²SCAN optical spectrum in VASP, 4 runs (98 to 103 atoms): 355 to 432 s each on 16 vCPUs (Intel Xeon).", "melt and quench on the learned potential PET-MAD-S 1.6, 5 runs (98 to 103 atoms): 3,078 to 7,150 s each on 4 vCPUs (AMD EPYC, Intel Xeon).", "r²SCAN response to a field in VASP (again, by damped steps, as the Born charges had missed their sum rule), 3 runs (98 to 103 atoms): 985 to 2,773 s each on 16 vCPUs (AMD EPYC, Intel Xeon)."]}